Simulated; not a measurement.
{"formula": "CuAlSnSe4", "space_group": "Imma", "property": "band gap", "method": {"name": "HSE06, without phonons or spin–orbit coupling, but for the values that name the coupling", "program": "dft", "known_error": "In our tests on 80 compounds of Cu or Ag, HSE06 missed the measured gap by 0.35 eV on average, and was usually too narrow."}, "notes": ["HSE06's band edges were sought on its k-mesh, at points where the ground state's bands lie at or near their edges, and where its own levels pointed to a narrower gap. So a place that symmetry doesn't fix is usually taken from those bands, and is only rough.", "The change that spin–orbit coupling makes to the gap is from HSE06 made self-consistent with it.", "Coordinates of k are in the reciprocal axes of the conventional cell."], "values": {"band_gap_eV": 0.7, "gap_type": "indirect", "valence_top_at": "near k = (0.24, 0.19, 0.42)", "conduction_bottom_at": "Γ", "least_direct_gap_eV": 0.87, "least_direct_gap_at": "Γ", "band_gap_with_spin_orbit_eV": 0.67, "least_direct_gap_with_spin_orbit_eV": 0.74}, "measured": ["Measured on CuAlSnSe4 (tetragonal): band gap 1.9 eV."], "structure": {"cell": {"a": 7.561, "b": 7.682, "c": 10.759}, "sites": [["Cu", "4e", 0, 0.25, 0.6335], ["Al", "4c", 0.25, 0.25, 0.25], ["Sn", "4a", 0, 0, 0], ["Se", "8h", 0, 0.0202, 0.2498], ["Se", "8i", 0.2485, 0.25, 0.4907]], "relaxed_in": "r²SCAN", "starting_structure": "a calculated one from the Alexandria database"}, "ground_state": {"method": "r²SCAN", "program": "dft", "energy_above_hull_meV_per_atom": 17, "band_gap_eV": 0.31, "band_gap_with_spin_orbit_eV": 0.3, "magnetic_order": "none"}, "notes_on_the_results": {"notes": ["The remaining notes are on the crystal's structure and ground state.", "Another structure of this formula, one from the Materials Project in space group I-4, lies 12 meV per atom below the crystal."]}, "run_times": {"this_property": ["HSE06 single point with band energies, 2 runs (14 atoms): 14 s (16 k-points, bands at 1 k-point) and 20 s (48 k-points, bands at 5 k-points) on 16 vCPUs.", "HSE06 single point (14 atoms, 48 k-points): 14 s on 16 vCPUs (AMD EPYC).", "HSE06+SOC single point with band energies (14 atoms, 16 k-points, bands at 1 k-point): 67 s on 32 vCPUs (Intel Xeon).", "Together these used 49 vCPU-minutes."]}}